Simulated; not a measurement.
{"formula": "NiCl2·4H2O", "space_group": "P2_1/c", "property": "refractive index and optical absorption", "method": {"name": "r²SCAN+U+rVV10 by independent particles, moved to HSE06's gap, without excitons, local fields, phonons or spin–orbit coupling", "program": "dft", "known_error": "We have no test on magnets, and in our tests on 54 other crystals with direct gaps over 1.2 eV, it missed the refractive index measured below the gap by 3% on average."}, "notes": ["In a magnet one shift for all transitions is crude, and those within an ion's own shell, which colour many such crystals, are missing.", "The onsets share the error of HSE06's gap. In our tests on 44 magnetic insulators of 3d metals, HSE06 missed the measured gap, mostly an edge of absorption, by 0.7 eV on average, and was usually too wide.", "Coordinates of k are in the reciprocal axes of the conventional cell.", "The remaining notes are on the crystal's structure and ground state.", "In our tests on oxides of divalent Mn or Ni, the gap in r²SCAN with a U was mostly too narrow, by up to 1.8 eV.", "r²SCAN+U+rVV10 can choose the wrong magnetic order, or give one to a crystal that really has none."], "values": {"refractive_index_at_long_wavelengths": 1.64, "electronic_permittivity": 2.69, "refractive_index_at_589_nm": 1.66, "refractive_index_at_589_nm_by_polarisation": {"at 17° from a": 1.63, "along b": 1.65, "at 37° from c": 1.69}, "birefringence_at_long_wavelengths": 0.048, "birefringence_at_589_nm": 0.051, "abbe_number": 54, "onset_of_direct_absorption_at_1_per_μm_eV": 5.6, "onset_above_band_gap_eV": 0.01, "onset_of_direct_absorption_at_10_per_μm_eV": 5.64, "direct_absorption_at_589_nm_per_μm": 0, "efficiency_of_an_ideal_solar_cell_0.5_μm_thick_by_direct_absorption_percent": 0.0}, "structure": {"cell": {"a": 5.888, "b": 9.086, "c": 11.396, "beta": 110.08}, "sites": [["Ni", "4e", 0.249, 0.1683, 0.2397], ["O", "4e", 0.0301, 0.6176, 0.1939], ["O", "4e", 0.1688, 0.5233, 0.6395], ["O", "4e", 0.4834, 0.0354, 0.3712], ["O", "4e", 0.4878, 0.7274, 0.3331], ["H", "4e", 0.0056, 0.1576, 0.3907], ["H", "4e", -0.0064, 0.0613, 0.9011], ["H", "4e", 0.0382, 0.5111, 0.1811], ["H", "4e", 0.2821, 0.5715, 0.6065], ["H", "4e", 0.3254, 0.688, 0.288], ["H", "4e", 0.3759, 0.5668, 0.0598], ["H", "4e", 0.4721, 0.1947, 0.0799], ["H", "4e", 0.5037, 0.0696, 0.6447], ["Cl", "4e", 0.0285, 0.6929, 0.9287], ["Cl", "4e", 0.3528, 0.1339, 0.8863]], "relaxed_in": "r²SCAN+U+rVV10 (U = 2.4 eV on Ni)", "starting_structure": "a calculated one from the Materials Project"}, "ground_state": {"method": "r²SCAN+U+rVV10", "program": "dft", "energy_above_hull_meV_per_atom": 0, "magnetic_order": "antiferromagnetic"}, "notes_on_the_results": {"notes": ["Every transition is moved up by 1.12 eV, which makes the least direct gap 5.60 eV, as in HSE06. That is also its band gap, to within 0.02 eV.", "The transition across r²SCAN+U+rVV10's least direct gap, at the zone-boundary point k = (0.5, 0, −0.5), is forbidden or nearly so: its Kane energy 2|p|²/m is under 0.01 eV. The first transition at that point whose mean Kane energy is 1 eV or more lies 2.90 eV higher. But absorption is strong just above that gap, so the transition across the least direct gap doesn't describe the edge.", "The polarisations' onsets lie close together: their spread, from where one reaches 1 per μm to where all do, is 0.04 eV.", "Up to 13 eV, the mean ε₂, smoothed by 0.1 eV, has peaks of 1.0 at 7.1 eV and 3.7 at 10.8 eV."]}, "run_times": {"this_property": ["HSE06 single point with band energies (60 atoms, 12 k-points, bands at 8 k-points, spin-polarised): 82 s on 16 vCPUs (AMD EPYC).", "r²SCAN+U+rVV10 single point with independent-particle optics (60 atoms, 72 k-points, 36-point k-mesh for the optics, 289 bands, k·p interpolation between the k-points, spin-polarised): 4.7 min on 16 vCPUs (Intel Xeon).", "r²SCAN+U+rVV10 single point with independent-particle optics (60 atoms, 72 k-points, 1 k-point for the optics, 110 empty bands, spin-polarised): 3.8 min on 16 vCPUs (AMD EPYC).", "Together these used 2.6 vCPU-hours."]}}